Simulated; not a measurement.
{"formula": "Lu2SiO5", "space_group": "C2/c", "property": "point defect", "of": {"defect": "interstitial O"}, "method": {"name": "r²SCAN supercell at one k-point, searched from several starting structures in PBEsol, corrected for its size, and set against HSE06's band edges", "program": "VASP 6.6.1, with our DFT code for the band edges and the permittivity, and pydefect 0.10.1 for the correction"}, "notes": ["Charges from +2 to −2 were calculated, in a supercell of 96 atoms whose images lie 10.2 Å apart. There, at one mean-value k-point, away from Γ, VASP relaxed 16 defect structures with PBEsol, and then, with r²SCAN, the best at each charge that the defect held. A relaxation stops, often at its first step in the second functional, once it is predicted to gain under 4 meV more in the first or 8 meV in the second, and that gain is counted. One that runs out of steps may have up to 50 meV left. The size correction (after Kumagai and Oba) uses a static permittivity of 9.4 to 12.2 by axis.", "Each charge's spin was chosen at a k-point that splits degenerate levels, and in PBEsol unless another came close there, so a higher one may be the true one. Only its likeliest places were calculated, so a lower one may have been missed. Only the nearest neighbours are listed, so longer bonds may be left out.", "The remaining notes are on the crystal's structure and ground state.", "The gap in r²SCAN is typically 20 to 30% too narrow, by our tests."], "caution": "Some of these results are doubtful; see the notes after them.", "values": {"stable_charges": null, "transition_levels": null, "formation_energy_with_fermi_level_at_valence_band_top_eV": null, "formation_energy_with_fermi_level_in_mid_gap_eV": null}, "structure": {"cell": {"a": 14.256, "b": 6.641, "c": 10.225, "beta": 122.16}, "sites": [["Lu", "8f", 0.0371, 0.2438, 0.4675], ["Lu", "8f", 0.1408, 0.1225, 0.8371], ["Si", "8f", 0.1823, 0.4076, 0.3067], ["O", "8f", 0.0177, 0.0969, 0.8976], ["O", "8f", 0.0889, 0.4918, 0.1367], ["O", "8f", 0.1203, 0.2108, 0.325], ["O", "8f", 0.2018, 0.1502, 0.6769], ["O", "8f", 0.202, 0.4281, 0.9367]], "relaxed_in": "r²SCAN", "starting_structure": "a measured one from the Crystallography Open Database"}, "ground_state": {"method": "r²SCAN", "program": "our DFT code", "energy_above_hull_meV_per_atom": 0, "magnetic_order": "none"}, "notes_on_the_results": {"notes": ["The band edges are HSE06's, by our DFT code, 6.3 eV apart. Aligned by the mean electrostatic potential, HSE06's valence-band top lies 0.91 eV below r²SCAN's, and its conduction-band bottom 0.32 eV above r²SCAN's, whose gap is 5.02 eV with the supercell's settings. Unless it is said below, a deep level stays put while those edges move, so its depth changes by that edge's shift.", "The defect's levels aren't settled, since r²SCAN puts Lu's 4f levels so high that they make much of the valence-band top, and would take a hole that belongs elsewhere.", "What follows is what came out all the same, and none of it is settled. As the Fermi level rises through the gap, the defect's charge goes from +2 to +1, then 0, then −1, then −2. (+2/+1) lies 0.62 eV above the valence-band top and 5.63 eV below the conduction-band bottom. (+1/0) lies 1.06 eV above the valence-band top and 5.19 eV below the conduction-band bottom. (0/−1) lies 2.76 eV above the valence-band top and 3.49 eV below the conduction-band bottom. (−1/−2) lies 3.11 eV above the valence-band top and 3.15 eV below the conduction-band bottom.", "At a charge of −2, it has 1 Si at 1.83 Å and 3 Lu at 2.42 to 2.54 Å, and one O atom has moved 0.8 Å away from it. At a charge of −1, with one unpaired electron and 91% of the atoms' spin on two O, it has 1 Si at 1.84 Å, 1 O at 2.02 Å and 3 Lu at 2.45 Å, and one O atom has moved 1.0 Å away from it. At a charge of 0, it has 1 O at 1.52 Å. At a charge of +1, with one unpaired electron and 73% of the atoms' spin on two O, it has 1 O at 1.45 Å. At a charge of +2, it has 2 O at 1.50 to 1.54 Å.", "Formation energy, not settled: 1.97 eV with the Fermi level in mid-gap (0.67 eV at the valence-band top and −4.28 eV at the conduction-band bottom), under the conditions of growth that favour the defect most, with a chemical potential, counted from the element at 0 K, of −1.10 eV for O, in equilibrium with O₂ gas at 1000 K and 1 bar. Under the conditions that favour it least, it costs 3.73 eV more. Where the energy is below zero, the defect would form until it had moved the Fermi level.", "At a charge of −1 the defect can capture an electron from the conduction-band bottom, which frees 3.15 eV. Its luminescence isn't settled, since its levels aren't, so these numbers are only for information. The atoms then move, by 7.0 amu^½ Å in mass-weighted distance, and give 1.63 eV to phonons, so the emission peaks at 1.52 eV. Of that relaxation, 0.38 eV is the correction for the cell's size, mostly for the ions' polarisation beyond it. The motion and its forces are only those within the cell. By the forces that set off that motion, the phonons' mean energy is 80 meV, and so the Huang–Rhys factor is 20. That makes the band 0.85 eV wide at half its height in the cold, and 0.89 eV at 300 K. The two states' parabolas cross 0.35 eV up, which is the classical barrier to capture without light. Any error in HSE06's gap passes into these energies.", "The remaining notes are on the crystal's structure and ground state.", "An estimate puts this formula's other structure higher. It rests on a stored DFT result in our DFT code's r²SCAN."], "on_the_method": {"known_error": "This sort of defect wasn't checked systematically, but donors' levels deeper than 0.1 eV were 0.4 eV from measured ones on average, and anion vacancies' 0.6 eV; formation energies were 0.5 eV off for Schottky and Frenkel pairs, nearly all in halides, and a like calculation of neutral oxygen vacancies was 0.8 eV off."}}, "run_times": {"this_property": ["Our DFT code, r²SCAN single point (32 atoms, 30 k-points): 24 s on 4 vCPUs (AMD EPYC).", "Our DFT code, HSE06 single point (32 atoms, 16 k-points): 1.9 min on 16 vCPUs (AMD EPYC).", "Our DFT code, r²SCAN single point with band energies (32 atoms, 60 k-points, bands at 4 k-points): 16 s on 16 vCPUs (AMD EPYC).", "Our DFT code, r²SCAN DFPT Γ-point phonons, permittivity and Born charges with their ground state (32 atoms, 30 k-points, further k-points of its own for the field's response): 1.9 min on 16 vCPUs (AMD EPYC).", "pydefect, finite-size charge corrections, 17 runs: 2 to 3 s each on 4 vCPUs, summing to 42 s.", "Its runs, timed or not, include those on the perfect crystal, and any on an element, but not those behind its hull of competing phases."]}}